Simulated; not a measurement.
{"formula": "Tb4OsCl4", "space_group": "C2/c", "property": "band gap", "method": {"name": "HSE06, without phonons or spin–orbit coupling, but for the values that name the coupling", "program": "our DFT code", "known_error": "In our tests on 13 compounds of Ru, Rh or Os without moments, to which it gave under 2.3 eV, HSE06's gap was always wider than the measured one, by 0.35 eV on average."}, "notes": ["HSE06's band edges were sought on its k-mesh, at points where the ground state's bands lie at or near their edges, and where its own levels pointed to a narrower gap. So a place that symmetry doesn't fix is usually taken from those bands, and is only rough.", "Real 4f levels can lie within the gap, and absorb light below it.", "Coordinates of k are in the reciprocal axes of the conventional cell.", "The remaining notes are on the crystal's structure and ground state.", "Tb is calculated as trivalent, with its 4f electrons held in the core, so their moment and levels are left out. Its PAW file is pslibrary's, regenerated with an added f projector that was set by agreement with VASP.", "The ground state's values with spin–orbit coupling are our DFT code's without it, plus the changes that VASP finds in r²SCAN, since our DFT code can't add it with our PAW files that hold 4f electrons in the core."], "caution": "The crystal's structure or ground state is in some doubt; see the notes after the results.", "values": {"band_gap_eV": 1.21, "gap_type": "indirect, but nearly direct", "valence_top_at": "zone-boundary point k = (1, 0, 0)", "conduction_bottom_at": "near k = (0.34, 0.04, −0.01)", "least_direct_gap_eV": 1.22, "least_direct_gap_at": "zone-boundary point k = (0.5, 0.5, 0)", "band_gap_with_spin_orbit_eV": 1.06, "least_direct_gap_with_spin_orbit_eV": 1.12}, "structure": {"cell": {"a": 12.125, "b": 11.947, "c": 6.471, "beta": 90.32}, "sites": [["Tb", "8f", 0.0772, 0.1838, 0.4877], ["Tb", "8f", 0.1815, 0.0775, 0.0074], ["Os", "4e", 0, 0.9934, 0.25], ["Cl", "8f", 0.1193, 0.3024, 0.0949], ["Cl", "8f", 0.1979, 0.3848, 0.5954]], "relaxed_in": "r²SCAN+rVV10", "starting_structure": "a guess, made by putting other elements into another crystal's structure, and relaxing or resizing it with learned potentials"}, "ground_state": {"method": "r²SCAN+rVV10", "program": "our DFT code", "energy_above_hull_meV_per_atom": 0, "band_gap_eV": 0.78, "band_gap_with_spin_orbit_eV": 0.63, "magnetic_order_without_4f_moments": "none"}, "notes_on_the_results": {"notes": ["The gap with spin–orbit coupling is HSE06's, less the 0.15 eV that the coupling takes from the gap in VASP's r²SCAN on this structure. That is only an estimate, and may be too wide, since VASP's band edges weren't searched for. The least direct gap with it is estimated in the same way. The coupling can't be added in our DFT code, since our PAW files with 4f electrons in the core are only scalar-relativistic.", "The remaining notes are on the crystal's structure and ground state.", "The ground state's band edges weren't searched for again with spin–orbit coupling, so its gap with that may be too wide."]}, "run_times": {"this_property": ["Our DFT code, HSE06 single point with band energies (18 atoms, 45 k-points, bands at 7 k-points): 11 min on 32 vCPUs (Intel Xeon).", "Our DFT code, HSE06 single point (18 atoms, 45 k-points): 3.6 min on 32 vCPUs (Intel Xeon).", "Together these used 7.7 vCPU-hours."]}}